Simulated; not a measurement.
{"formula": "LuFeO3", "space_group": "Pnma", "property": "relaxed structure and ground state", "method": {"name": "LAK", "program": "VASP 6.6.1", "in_general": "The crystal is relaxed with density functional theory in VASP, a plane-wave PAW code, using LAK, a meta-GGA functional, with spin. DFT starts from a learned potential's guess (PET-MAD or PET-OMat) where that lies near the starting structure, and from the starting structure too where the guess goes far. A few collinear magnetic orders are tried wherever a moment survives, and the relaxation keeps the starting symmetry unless such an order lowers it. All this is at 0 K, for perfectly ordered crystals, without zero-point energy, spin–orbit coupling, a Hubbard U or long-range dispersion forces. VASP gives the energies, forces and stresses, and our own optimiser moves the atoms and the cell, with the stress corrected for the finite cutoff."}, "structure": {"cell": {"a": 5.6, "b": 7.636, "c": 5.241}, "sites": [["Lu", "4c", 0.0731, 0.25, 0.4777], ["Fe", "4a", 0, 0, 0], ["O", "4c", 0.4535, 0.25, 0.6228], ["O", "8d", 0.1936, 0.5627, 0.6908]], "relaxed_in": "LAK", "starting_structure": "a measured one from the Crystallography Open Database", "before_relaxation": {"space_group": "Pnma", "cell": {"a": 5.547, "b": 7.565, "c": 5.213}, "sites": [["Lu", "4c", 0.0715, 0.25, 0.48], ["Fe", "4a", 0, 0, 0], ["O", "4c", 0.4539, 0.25, 0.6199], ["O", "8d", 0.1929, 0.5621, 0.6893]]}}, "values": {"volume_Å3_per_atom": 11.21, "density_g_per_cm3": 8.26, "formation_energy_eV_per_atom": -2.828, "band_gap_eV": 2.14, "least_direct_gap_eV": 2.14, "magnetic_order": "antiferromagnetic", "net_spin_moment_μB_per_formula_unit": 0.0, "largest_atomic_spin_moment_μB": 3.9}, "measured": ["Measured at an unlisted temperature: a = 5.547 Å, b = 7.565 Å and c = 5.213 Å (Marezio et al., Acta Crystallographica B 26, 2008, 1970; COD 2107090). The relaxed volume is 2.5% larger. In the measured cell, the relaxed fractional coordinates put every atom within 0.02 Å of its measured place."], "notes_on_the_results": {"notes": ["Relaxed LuFeO₃: space group Pnma, 20 atoms in the primitive cell, 11.21 Å³ per atom, 8.26 g/cm³", "Neighbours: Lu has 8 O at 2.20 to 2.72 Å [1 more O at 3.22 Å]. Fe has 6 O (2 at 2.01, 2 at 2.03 and 2 at 2.04 Å) [FeO₆ octahedron]. O1 has 2 Fe at 2.03 Å and 2 Lu at 2.20 and 2.26 Å. O2 has 2 Fe at 2.01 and 2.04 Å (142° apart) and 3 Lu (1 at 2.25, 1 at 2.45 and 1 at 2.72 Å). The shortest Lu–Fe distance is 3.06 Å, Lu–Lu 3.68 Å and Fe–Fe 3.82 Å.", "Formation energy: −2.828 eV per atom, from hcp Lu (space group P6_3/mmc, ferromagnetic in LAK, unlike the real metal), ferromagnetic bcc Fe (space group Im-3m) and O₂ molecules.", "Magnetism: antiferromagnetic, with no net moment. Spins are opposed in all of the Fe–Fe pairs at 3.82 Å and in all at 3.83 Å. The spins form alternating (110) layers, 2.3 Å apart. The pairs that O bridges at over 140° are Fe–O–Fe at 3.82 Å (140°) and 3.83 Å (142°), all opposed. The moments within atomic spheres, whose radii are about 0.4 of each atom's shortest bond and so grow with it, are Fe ±3.90 μB.", "This is the lowest state found from 17 collinear starts (one more did not converge). On the structure relaxed from parallel spins, rougher runs with fewer k-points give the states these energies in meV per Fe, by the share of Fe–Fe pairs that are opposed: this order (all at 3.86 Å, none at 5.28 Å and none at 5.63 Å), −214; 5/6 at 3.86 Å, none at 5.28 Å and none at 5.63 Å, −187; 2/3 at 3.86 Å, none at 5.28 Å and none at 5.63 Å, −157; 2/3 at 3.86 Å, all at 5.28 Å and all at 5.63 Å, −148; parallel, 0. With each relaxed and with the full k-points, this state lies 229 meV per Fe below parallel spins. The list leaves out further states, from −144 up.", "Band gap (LAK): 2.14 eV, direct, at the zone-boundary point k = (0, 0.5, 0.5). Here k is in the reciprocal axes of the conventional cell."]}, "run_times": {"this_calculation": ["VASP, LAK single point, 8 runs (20 atoms, light settings): from 9.1 min (36 k-points) to 39 min (24 k-points, spin-polarised) on 4 vCPUs, summing to 3.5 h.", "VASP, LAK single point, 18 runs (spin-polarised): from 7.1 min (20 atoms, 36 k-points, light settings) to 4.5 h (40 atoms, 24 k-points, light settings) on 16 vCPUs, summing to 23 h.", "The learned potential PET-OMat, finite-difference Hessian to precondition DFT's relaxation, 4 runs: from 9 s to 14 s (both of those: 20 atoms) on 4 vCPUs (AMD EPYC), summing to 46 s.", "VASP, LAK relaxation, 4 runs (spin-polarised): from 68 min (20 atoms, 96 k-points, 4 steps) to 5.2 h (40 atoms, 12 k-points, 8 steps) on 16 vCPUs, summing to 10 h.", "VASP, LAK single point, unfinished (40 atoms, 24 k-points, spin-polarised, light settings): 6.0 h on 16 vCPUs (AMD EPYC).", "VASP, LAK single point with band energies (20 atoms, 96 k-points, bands at 141 k-points, spin-polarised): 88 min on 16 vCPUs (AMD EPYC).", "Together these used 674 vCPU-hours."]}}